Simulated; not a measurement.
{"formula": "Y2BiOsO8", "space_group": "Cmmm", "property": "band gap", "method": {"name": "HSE06, without phonons or spin–orbit coupling", "program": "dft", "known_error": "In our tests HSE06 left no gap in two magnets that are measured to have one of about 1 eV or more."}, "notes": ["The calculation keeps the crystal's symmetry, so it could miss a gap that needs orbitals or charges to order, or atoms to pair.", "Spin–orbit coupling, which is left out, can open a gap in a partly filled 4d or 5d shell.", "An atomic sphere holds only a third to three quarters of a 4d or 5d ion's spin.", "The remaining notes are on the crystal's structure and ground state.", "Without a U, r²SCAN can turn an insulating oxide or halide with moments into a metal.", "The magnetic orders were compared without spin–orbit coupling, which is strong on Os, and can change which is lowest.", "r²SCAN can give a metal moments that are too large, or that the real one lacks, and can choose the wrong order."], "values": {"band_gap_eV": 0.0, "sizes_of_the_largest_moments_within_atomic_spheres_μB": {"Os": 0.72}}, "structure": {"cell": {"a": 6.998, "b": 7.096, "c": 6.765}, "sites": [["Y", "4k", 0, 0, 0.2524], ["Bi", "2b", 0.5, 0, 0], ["Os", "2c", 0.5, 0, 0.5], ["O", "4g", 0.1907, 0, 0], ["O", "4h", 0.2319, 0, 0.5], ["O", "8n", 0, 0.3187, 0.2882]], "relaxed_in": "r²SCAN", "starting_structure": "a calculated one from the Alexandria database"}, "ground_state": {"method": "r²SCAN", "program": "dft", "energy_above_hull_meV_per_atom": 73, "band_gap_eV": 0.0, "band_gap_with_spin_orbit_eV": 0.0, "magnetic_order": "ferromagnetic"}, "notes_on_the_results": {"notes": ["It isn't counted as a half-metal in HSE06: the minority spin has a gap of 0.37 eV, but the Fermi level lies at or beyond its lower edge."]}, "run_times": {"this_property": ["HSE06 single point with band energies, 2 runs (12 atoms, 108 k-points, bands at 11 k-points, spin-polarised): 88 s to 1.8 min each on 16 vCPUs (Intel Xeon).", "PBEsol+U single point, 5 runs (12 atoms, 3×3×3 k-mesh, spin-polarised): 6 to 17 s each on 4 vCPUs (Intel Xeon), summing to 45 s.", "PBEsol+U search for the lowest filling of the orbitals (12 atoms, 3×3×3 k-mesh, spin-polarised, light settings): 85 s on 4 vCPUs (Intel Xeon).", "Together these used 61 vCPU-minutes."]}}